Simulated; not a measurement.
{"formula": "LaMgAg4Zn2", "space_group": "R-3m", "property": "orbital make-up of the electronic states", "method": {"name": "r²SCAN, with Löwdin's projections of the states", "program": "our DFT code", "known_error": "In our tests on 61 crystals, our DFT code and VASP agreed within 0.05 eV on a centre and 1 point on a share nine times in ten, but another choice of orbitals often changes a share by 10 to 60% of itself, and typically moves a centre by 0.1 eV, or by 0.3 for an early metal's d and 0.7 for a metal's p."}, "notes": ["Our DFT code projects the states on free atoms' orbitals, made orthogonal by Löwdin's method, and our own script averages over energy, so counts and shares are approximate.", "A shell's centre is the mean energy of the middle 80% of its filled states, over all its element's atoms, and its marks are the means around their 10% and 90% points. Its count includes its share of the bonds, so a formally empty shell has one too.", "In our tests against measurement (in arXiv:1505.05245 and arXiv:2007.11150), r²SCAN put the d states of Zn and Cd 1.6 to 3.2 eV too high.", "Energies are from the Fermi level, and states are counted down to −12 eV, or −17 for La 5d and Zn 3d. A shell may have gaps between its marks, so its centre is a mean and needn't be a level. Weight in a distant band can pull a mark far out, and the centre too.", "Densities of states are of both spins, and are converged to about 5%, except beside narrow peaks and in dips. Those at the Fermi level are averaged over about 0.1 eV, so beside a steep edge they take in its tail.", "The d shell of La is wide enough to take in part of the neighbours' states, so its weight in the filled states and at the Fermi level can be too high.", "The f shell of La is empty in the free atom, so its count is mixed in from other states, and its weight in the filled states and at the Fermi level depends much on the projection."], "caution": "Some of these results are doubtful; see the notes after them.", "structure": {"cell": {"a": 4.509, "c": 27.033}, "sites": [["La", "3a", 0, 0, 0], ["Mg", "3b", 0, 0, 0.5], ["Ag", "6c", 0, 0, 0.1282], ["Ag", "6c", 0, 0, 0.4017], ["Zn", "6c", 0, 0, 0.2395]], "relaxed_in": "r²SCAN", "starting_structure": "a calculated one from the Alexandria database"}, "values": {"filled_shells": {"La 5d": {"electrons_per_atom": 2.4, "centre_eV": -1.78, "lower_mark_eV": -5.6, "upper_mark_eV": -0.2}, "La 4f": {"electrons_per_atom": 0.1, "centre_eV": -1.82, "lower_mark_eV": -5.5, "upper_mark_eV": -0.1}, "Ag 4d": {"electrons_per_atom": 9.8, "centre_eV": -5.25, "lower_mark_eV": -6.2, "upper_mark_eV": -4.5}, "Zn 3d": {"electrons_per_atom": 10.0, "centre_eV": -7.47, "lower_mark_eV": -7.6, "upper_mark_eV": -6.8}}, "states_at_the_fermi_level_per_eV_per_atom": 0.56, "mean_states_per_eV_per_atom_in_ranges_from_the_fermi_level": {"−1.5 to 0 eV": 0.41, "−0.3 to 0 eV": 0.45, "0 to 0.3 eV": 0.5, "0 to 1.5 eV": 0.45}, "shares_at_the_fermi_level_percent": {"La 5d": 34, "Ag 4d": 4, "La 4f": 3, "the rest": 59}, "states_at_the_fermi_level_per_eV_per_atom_of_its_element": {"La 5d": 1.52, "La 4f": 0.12, "Ag 4d": 0.044, "Zn 3d": 0.007}}, "ground_state": {"method": "r²SCAN", "program": "our DFT code", "energy_above_hull_meV_per_atom": 99, "magnetic_order": "none"}, "notes_on_the_results": {"notes": ["Within 1.5 eV of the Fermi level the density of states, per eV and atom and averaged over about 0.1 eV, is highest (0.56) at the Fermi level. Within 1.5 eV of the Fermi level it is lowest (0.35) at the lower end of that range.", "The rest of the states lies in shells that aren't named, such as most elements' outer s, or in no orbital, as between the atoms. At the Fermi level it is so large that the named shells are a poor description. Most metals' empty p shells aren't projected on, so their neighbours' counts and shares take in part of that weight."]}, "run_times": {"this_property": ["Our DFT code, r²SCAN single point with density of states (8 atoms, 9×9×9 k-mesh, 17×17×17 k-mesh for the density of states): 46 s on 16 vCPUs (Intel Xeon)."]}}